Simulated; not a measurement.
{"formula": "PuMg2H7", "space_group": "P4_12_12", "property": "relaxed structure and formation energy", "method": {"name": "r²SCAN", "program": "dft", "known_error": "On compounds of Pa to Cm in our tests, with or without rVV10, it missed over 50 measured formation enthalpies by 0.07 to 0.08 eV per atom and 147 volumes by 2.2% on average."}, "notes": ["A learned potential took the relaxation's first steps, and DFT finished it. No distortion of lower symmetry was looked for, except any that an order of spins or orbitals brings, so the crystal may be unstable against one.", "The values with spin–orbit coupling rest on a further run, with no atom moved and the spins started along c. All the others leave it out. With Pa to Cm we haven't tested the coupling's effect on the formation energy against measurement, and it can differ much between functionals and between programs.", "The hull is built from a list of measured and predicted phases of these elements, in the same method. Most of those were relaxed by a learned potential and then loosely by DFT, which in a few left the potential's cell as it was.", "In our tests the cohesive energies of Th to Cm missed by up to 1 eV per atom.", "The density takes Pu's mass number as 244.", "The formation energy leaves out zero-point energy, which matters with so much hydrogen.", "A label such as H1 counts that element's sites, in the structure's order.", "Our list of phases has no other structure of this formula, so none was compared.", "A partly filled 5f shell has several states in r²SCAN, and a calculation can end in one that is up to 0.1 eV per atom above the lowest, with another gap and another ranking of the magnetic orders.", "The moments on plutonium are the spins alone, without the orbital moment, which opposes the spin and is usually as large or larger. The real moments on plutonium, and their order, may be quite different, or they may vanish. With five 5f electrons plutonium's real moment is about 1 μB at most, and with six it is zero, so a larger spin here doesn't mean a larger real moment.", "Plutonium has no stable isotope, so this crystal is radioactive.", "With spin–orbit coupling a gap in r²SCAN is usually too narrow, so it needn't be nearer the real one than the gap without.", "r²SCAN can choose the wrong magnetic order, or give one to a crystal that really has none."], "structure": {"cell": {"a": 6.183, "c": 9.191}, "sites": [["Pu", "4a", 0.2345, 0.2345, 0], ["Mg", "8b", 0.03, 0.7402, 0.8998], ["H", "4a", 0.7475, 0.7475, 0], ["H", "8b", 0.0257, 0.9559, 0.3776], ["H", "8b", 0.0643, 0.4219, 0.8249], ["H", "8b", 0.161, 0.6896, 0.4987]], "relaxed_in": "r²SCAN", "before_relaxation": {"source": "a guess, made by putting other elements into another crystal's structure, and relaxing or resizing it with learned potentials", "space_group": "P4_12_12", "cell": {"a": 6.141, "c": 9.207}, "sites": [["Pu", "4a", 0.2336, 0.2336, 0], ["Mg", "8b", 0.0331, 0.7397, 0.8987], ["H", "4a", 0.7509, 0.7509, 0], ["H", "8b", 0.0221, 0.9557, 0.3769], ["H", "8b", 0.0658, 0.4107, 0.8194], ["H", "8b", 0.1484, 0.687, 0.5018]]}}, "values": {"formation_energy_eV_per_atom": -0.383, "energy_above_hull_meV_per_atom": 13, "cohesive_energy_eV_per_atom": 2.68, "band_gap_eV": 0.29, "gap_is_direct": true, "least_direct_gap_eV": 0.29, "density_g_per_cm3": 5.67, "volume_Å3_per_atom": 8.78, "magnetic_order": "ferromagnetic", "kind_of_order_is_decided_in_this_method": true, "net_moment_μB_per_formula_unit": 5.0, "formation_energy_with_spin_orbit_eV_per_atom": -0.369, "band_gap_with_spin_orbit_eV": 0.0, "dimensions_of_bonding": 3, "is_polar": false, "nearest_neighbours_Å": {"Mg–H": 1.92, "Pu–H": 2.24}, "neighbours": {"Pu": "12 H at 2.24 to 2.49 Å", "Mg": "7 H at 1.92 to 2.10 Å", "H1": "4 Mg (2 at 1.93 and 2 at 1.98 Å)", "H2": "1 Mg at 1.92 Å and 2 Pu at 2.29 and 2.33 Å", "H3": "2 Mg at 1.97 and 2.10 Å and 2 Pu at 2.24 and 2.36 Å", "H4": "2 Mg at 2.00 and 2.06 Å (101° apart) and 2 Pu at 2.39 and 2.49 Å"}, "shortest_distances_of_other_pairs_Å": {"Mg–Mg": 3.12, "Pu–Mg": 3.43, "Pu–Pu": 3.86}, "lowest_mixture_of_other_formulas": [{"formula": "MgH2", "space_group": "P4_2/mnm", "share_of_atoms": 0.6, "formation_energy_eV_per_atom": -0.265, "structure_is_from": "the Materials Project"}, {"formula": "PuH3", "space_group": "P6_3/mmc", "share_of_atoms": 0.4, "formation_energy_eV_per_atom": -0.592, "structure_is_from": "the Materials Project"}], "energy_above_that_mixture_meV_per_atom": 13}, "notes_on_the_results": {"notes": ["Through its 12 H, Pu shares faces with 4 Pu, edges with 8 Mg, and corners with 4 Mg. Through its 7 H, Mg shares edges with 4 Pu and 4 Mg, and corners with 2 Pu and 2 Mg.", "The formation energy is relative to distorted δ-Pu (not its usual form, antiferromagnetic in r²SCAN, unlike the real metal), hcp Mg and H₂ molecules.", "The relaxed crystal is itself among the listed phases, one built by analogy with a form of CeMg₂H₇.", "The band gap is direct, at Γ. Both edges of the gap belong to the majority spin. r²SCAN puts the filled 5f levels of plutonium too high and the empty ones too low, so the real gap may be much wider than r²SCAN's.", "With spin–orbit coupling any gap is at most 0.04 eV."]}, "run_times": {"relaxation_and_ground_state": ["The learned potential PET-OMat, first guess at the structure, which DFT may not use (40 atoms): 10 s on 4 vCPUs (Intel Xeon).", "r²SCAN single point (40 atoms, 36 k-points, spin-polarised): 2.7 min on 4 vCPUs (Intel Xeon).", "r²SCAN single point, 12 runs (spin-polarised): from 27 s (40 atoms, 64 k-points, light settings) to 6.4 min (80 atoms, 54 k-points) on 16 vCPUs (Intel Xeon), summing to 25 min.", "r²SCAN relaxation (40 atoms, 64 k-points, spin-polarised, 9 steps): 2.1 min on 16 vCPUs (AMD EPYC).", "r²SCAN single point with band energies, 3 runs (40 atoms, spin-polarised): from 43 s (36 k-points, bands at 13 k-points) to 1.9 min (108 k-points, bands at 43 k-points) on 16 vCPUs (Intel Xeon), summing to 3.5 min.", "r²SCAN+SOC single point with band energies (40 atoms, 36 k-points, bands at 13 k-points): 4.0 min on 16 vCPUs (Intel Xeon).", "Together these used 9.5 vCPU-hours."]}}